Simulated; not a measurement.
{"formula": "Ba2Cu2PtO6", "space_group": "R-3m", "property": "phonon spectrum", "method": {"name": "harmonic phonons by finite displacements in r²SCAN", "program": "Our DFT code for the forces and phonopy 4.13 for the dynamical matrices, with our own scripts for the force constants, their interpolation and the sums", "known_error": "In our tests of r²SCAN, 11 of 136 crystals with a measured structure had an imaginary mode, and in 7 crystals whose lowest mode was at 20i to 73i cm⁻¹, VASP's lay within 9 cm⁻¹ of it. Those tests had phonopy's usual interpolation, and not this one, which hasn't been tested against measurement. It's least sure for the softest sound waves, which it can make too stiff or too soft, above all in layers, chains or molecules."}, "notes": ["The force constants are from frozen waves at 6 distinct wavevectors, on a superlattice that is at least 11 Å across.", "Its magnetic state has less symmetry than its space group, as has any distortion that comes with it, which can split modes, and where it makes two kinds of one named point, the softer is listed.", "The zone's boundary is listed only where a wave doubles the cell.", "A negative frequency is an imaginary one.", "Wavevectors q are in the reciprocal axes of the conventional cell.", "The values leave out spin–orbit coupling.", "The remaining notes are on the crystal's structure and ground state.", "r²SCAN binds monovalent Cu in oxides too weakly against divalent Cu and the metal, by about 0.1 eV for each Cu atom in our test against measurement. So it makes Cu₂O unstable against CuO and Cu, though the real one is stable.", "r²SCAN can choose the wrong magnetic order, or give one to a crystal that really has none."], "caution": "Some of these results are doubtful; see the notes after them.", "structure": {"cell": {"a": 5.838, "c": 16.138}, "sites": [["Ba", "6c", 0, 0, 0.2204], ["Cu", "6c", 0, 0, 0.4091], ["Pt", "3a", 0, 0, 0], ["O", "18h", 0.1525, 0.8475, 0.0812]], "relaxed_in": "r²SCAN", "starting_structure": "a calculated one from the Alexandria database"}, "values": {"has_imaginary_modes": true, "most_imaginary_frequency_cm-1": -170, "most_imaginary_at": "q = (0, 1/2, 1)", "highest_frequency_cm-1": 700, "optical_frequencies_at_gamma_cm-1": [-90, -26, 77, 93, 98, 104, 107, 132, 134, 142, 144, 151, 152, 167, 192, 222, 229, 301, 321, 347, 350, 387, 417, 445, 613, 631, 648, 658, 672, 690], "frequencies_at_zone_boundary_cm-1": {"q = (0, 1/2, 1)": [-170, -120, 55, 70, 78, 79, 99, 103, 109, 124, 132, 140, 149, 155, 179, 193, 202, 224, 230, 255, 312, 321, 354, 355, 384, 400, 469, 605, 630, 647, 659, 671, 691], "q = (1/2, 0, 1/2)": [-168, -139, 50, 62, 69, 69, 101, 108, 118, 134, 137, 137, 141, 148, 177, 197, 208, 216, 221, 254, 326, 327, 339, 354, 400, 401, 454, 615, 623, 644, 666, 674, 689], "q = (0, 0, 3/2)": [-76, 7, 41, 54, 65, 79, 89, 101, 108, 112, 117, 122, 139, 144, 148, 153, 162, 192, 223, 228, 303, 334, 334, 359, 377, 405, 488, 609, 624, 650, 674, 675, 684]}, "dispersion_cm-1": {"(ζ, 0, 0)": {"ζ = 0": [-90, -26, 0, 0, 0, 77, 93, 98, 104, 107, 132, 134, 142, 144, 151, 152, 167, 192, 222, 229, 301, 321, 347, 350, 387, 417, 445, 613, 631, 648, 658, 672, 690], "ζ = 1/2*": [-122, -49, 47, 69, 75, 89, 95, 99, 100, 128, 135, 138, 147, 178, 180, 195, 209, 216, 233, 264, 283, 335, 351, 364, 380, 403, 430, 608, 643, 645, 653, 668, 698], "ζ = 3/4*": [-87, -57, 51, 64, 69, 73, 96, 103, 105, 115, 133, 138, 150, 156, 163, 178, 198, 202, 227, 233, 292, 331, 343, 369, 375, 402, 460, 608, 636, 649, 656, 672, 693], "ζ = 3/2": [-84, -60, 56, 70, 75, 80, 105, 109, 112, 119, 119, 139, 150, 183, 185, 192, 213, 213, 224, 264, 294, 322, 357, 360, 390, 392, 438, 609, 640, 648, 649, 669, 695]}, "(ζ, ζ, 0)": {"ζ = 0": [-90, -26, 0, 0, 0, 77, 93, 98, 104, 107, 132, 134, 142, 144, 151, 152, 167, 192, 222, 229, 301, 321, 347, 350, 387, 417, 445, 613, 631, 648, 658, 672, 690], "ζ = 1/4*": [-134, -94, 41, 63, 74, 85, 93, 99, 110, 129, 131, 137, 144, 167, 178, 186, 205, 218, 226, 264, 305, 326, 345, 365, 387, 408, 437, 611, 637, 645, 653, 671, 694], "ζ = 1/3*": [-125, -57, 50, 60, 70, 84, 91, 99, 115, 123, 138, 140, 159, 163, 186, 190, 196, 221, 229, 273, 297, 328, 344, 371, 389, 397, 436, 610, 638, 645, 651, 671, 694], "ζ = 1/2": [-84, -60, 56, 70, 75, 80, 105, 109, 112, 119, 119, 139, 150, 183, 185, 192, 213, 213, 224, 264, 294, 322, 357, 360, 390, 392, 438, 609, 640, 648, 649, 669, 695]}, "(0, 0, ζ)": {"ζ = 0": [-90, -26, 0, 0, 0, 77, 93, 98, 104, 107, 132, 134, 142, 144, 151, 152, 167, 192, 222, 229, 301, 321, 347, 350, 387, 417, 445, 613, 631, 648, 658, 672, 690], "ζ = 3/4*": [-83, -28, 25, 45, 62, 71, 82, 95, 98, 116, 130, 135, 141, 145, 145, 158, 162, 192, 223, 229, 302, 325, 343, 354, 382, 407, 471, 611, 628, 648, 664, 672, 689], "ζ = 3/2": [-76, 7, 41, 54, 65, 79, 89, 101, 108, 112, 117, 122, 139, 144, 148, 153, 162, 192, 223, 228, 303, 334, 334, 359, 377, 405, 488, 609, 624, 650, 674, 675, 684]}}, "density_of_states": {"bin_width_cm-1": 40, "percent_of_modes": [1, 9, 13, 13, 9, 8, 2, 3, 7, 6, 3, 2, 0, 0, 0, 5, 10, 3], "percent_imaginary": 5.8}, "mean_frequency_cm-1": null, "zero_point_energy_meV_per_atom": null, "vibrational_entropy_J_per_K_mol_atoms": null, "isochoric_heat_capacity_J_per_K_mol_atoms": null}, "ground_state": {"method": "r²SCAN", "program": "our DFT code", "energy_above_hull_meV_per_atom": 108, "magnetic_order": "antiferromagnetic", "kind_of_order_is_decided_in_this_method": false}, "notes_on_the_results": {"notes": ["For the interpolation, each force constant is shared among its pair's periodic images, with weights that fall as the seventh power of their distance, and the shares are then adjusted to meet Born and Huang's conditions of rotational invariance and zero stress. That leaves the modes at the superlattice's own wavevectors as they were calculated.", "With so small a gap the electrons are smeared by 0.15 eV, as a metal's are, which can put some of them across it.", "The band gap in r²SCAN is too small for Born charges, so the LO–TO splitting is left out near Γ, and the top of each band of modes may be too low. So may the highest frequency, and any gap between the bands may be too wide or not be real.", "There are imaginary modes at 6 of the 6 wavevectors that were calculated. The lowest calculated mode is 170i cm⁻¹ at q = (0, 1/2, 1). It has 94% of its kinetic energy on O, and moves the atoms mostly perpendicular to c. O moves furthest. So the crystal would distort at 0 K, unless zero-point motion prevents it. Heat can make such a structure stable, which harmonic phonons can't show.", "The sums over the modes don't count as values, since they need every mode to be real. With every imaginary mode, which is 5.8% of all, taken as a real one of the same size, the sums over the zone give a mean frequency of 278 cm⁻¹, a zero-point energy of 51.7 meV per atom, and at 298 K an entropy of 27.4 and a heat capacity of 20.7 J/(K·mol of atoms). The lowest gap in the spectrum runs from 488 to 605 cm⁻¹.", "The forces are those of its calculated antiferromagnetic order at 0 K.", "The dispersion's lines are in the reciprocal axes of the conventional cell, and run from Γ up to the wave that doubles the primitive cell. A point with * is interpolated, which is least sure for the lowest branches, and can make a real mode imaginary, or an imaginary one real. The moments make some equivalent directions unlike. Each line is only one of those, and its indices don't say which. Without the LO–TO splitting, its longitudinal modes may be too low at ζ = 0, and any interpolated point is less sure.", "The remaining notes are on the crystal's structure and ground state.", "The magnetic order is undecided, since the states that were compared may fill their orbitals differently.", "In its magnetic order, a distortion strains the crystal by up to 2.7% and shifts atoms by up to 0.06 Å, which is averaged out in the structure that is given.", "Without a U, the gap in r²SCAN of a compound with moments on an open d shell can be several times too narrow."]}, "run_times": {"this_property": ["Our DFT code, r²SCAN single point, 92 runs (spin-polarised): from 27 s (22 atoms, 192 k-points) to 4.3 min (44 atoms, 96 k-points) on 16 vCPUs, summing to 3.3 h.", "phonopy, phonon spectrum and thermal properties from given force constants (11 atoms): 2 s on 4 vCPUs (Intel Xeon).", "phonopy, phonon spectrum and thermal properties from given force constants (11 atoms): 2 s on 1 vCPU (Intel Xeon).", "phonopy, phonon density of states from given force constants (11 atoms): 1 s on 1 vCPU (Intel Xeon).", "phonopy, phonon dispersion from given force constants (11 atoms): 1 s on 1 vCPU (Intel Xeon).", "Together these used 54 vCPU-hours."]}}